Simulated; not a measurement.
{"formula": "Mn2Os(CN)6", "space_group": "P-31m", "property": "magnetocrystalline anisotropy and orbital moments", "method": {"name": "r²SCAN with spin–orbit coupling, in the projected form, by second variation", "program": "dft", "known_error": "On insulators with first-row d³ or high-spin d⁵ ions in our tests, it missed the measured anisotropy by up to 0.35 meV per magnetic atom. On eight of those in the DFT code, second variation missed by up to 0.13 meV, which was half of that crystal's measured value, and gave the wrong sign for one with a tiny anisotropy. r²SCAN has no unique form for spins that can tilt. On 60 random magnets with small cells, in the DFT code but with older PAW data and coarser k-meshes, the spin–orbit part in its multicollinear form, which we trust less, differed from the projected form's by a median of 21%, and had the other sign for 6. In the projected form, second variation came within 10% of self-consistent runs for 56 of the 58 of those that had both."}, "notes": ["With so heavy an element, second variation can be a third off a self-consistent result.", "The anisotropy is for 0 K, and includes the dipolar energy.", "The remaining notes are on the crystal's structure and ground state.", "r²SCAN can choose the wrong magnetic order, or give one to a crystal that really has none."], "caution": "Some of these results are doubtful; see the notes after them.", "structure": {"cell": {"a": 6.053, "c": 6.707}, "sites": [["Mn", "2c", "1/3", "2/3", 0], ["Os", "1b", 0, 0, 0.5], ["C", "6k", 0.2582, 0, 0.313], ["N", "6k", 0.3916, 0, 0.1856]], "relaxed_in": "r²SCAN", "starting_structure": "a calculated one from the Open Quantum Materials Database"}, "values": {"anisotropy_constant_MJ_per_m3": 0.15, "anisotropy_energy_meV_per_magnetic_atom": 0.1, "easy_axis": "c", "direction_is_clear_of_the_known_error": false}, "ground_state": {"method": "r²SCAN", "program": "dft", "energy_above_hull_meV_per_atom": 130, "magnetic_order": "antiferromagnetic"}, "notes_on_the_results": {"notes": ["In the calculated order, spins are opposed in all of the Mn–Mn pairs at 3.49 Å. The real crystal's pattern can be another.", "Spin–orbit coupling is added to the collinear state by second variation. In r²SCAN the spin moments within atomic spheres are Mn ±4.24 μB. Without spin–orbit coupling, and on a rough k-mesh, the gap is about 2.9 eV.", "The easy axis comes out as c. Spins at right angles to it, along [1 −1 0], cost 0.102 meV per magnetic atom more, so K = 0.154 MJ/m³. In our tests on insulators semilocal functionals have missed by as much as this K, so which direction is easiest is in some doubt.", "In meV per magnetic atom, the energy along [1 −1 0] less that along c is made of +0.057 from spin–orbit coupling in second variation and +0.045 from the dipolar fields between the atoms (without a sample's shape). Half the change in each element's spin–orbit energy is Mn +0.032, Os +0.024, C +0.001, N +0.000. That splits what two elements cause together equally between them, and would add up to the first part if second order were exact.", "Orbital moments projected on orthogonalised (Löwdin) atomic orbitals are all under 0.002 μB.", "The dipolar part is summed over the spin density of the run without spin–orbit coupling. It leaves out each atom's field on itself, taking an atom to be all the points that lie nearest to it. With touching spheres as the atoms, it would be +0.047 meV per magnetic atom, in place of +0.045.", "In its projected form, r²SCAN sees the spin density only along the direction that is being tested, so a tilt of the spins away from that direction has no exchange field.", "The finest k-mesh has 256 points, with a smearing of 0.05 eV. The directions are compared by their free energies at that smearing. The PAW data and the cutoff, of 594 eV, are the defaults of the DFT code.", "The remaining notes are on the crystal's structure and ground state.", "Without a U, the gap in r²SCAN of a compound with moments on an open d shell can be several times too narrow."]}, "run_times": {"this_property": ["r²SCAN single point (30 atoms, 32 k-points, spin-polarised): 30 s on 4 vCPUs (Intel Xeon).", "NumPy and SciPy, dipolar sum over the spin density: 42 s on 4 vCPUs (Intel Xeon).", "r²SCAN single point with force-theorem magnetic anisotropy, continued from the converged state, 2 runs (30 atoms, 32 k-points, spin-polarised): 1.7 min and 3.4 min (256-point k-mesh for the non-self-consistent bands) on 4 vCPUs (Intel Xeon).", "Together these used 25 vCPU-minutes."]}}